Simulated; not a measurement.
{"formula": "Cs2PtICl3", "space_group": "Amm2", "property": "spin–orbit splittings at the band edges", "method": {"name": "r²SCAN with spin–orbit coupling", "program": "dft", "known_error": "In our tests on 11 semiconductors with no atom heavier than tellurium, r²SCAN's split-off energies were typically 5% under the measured ones (in Carrier and Wei, arXiv:cond-mat/0403409), while its gaps are usually too narrow, and its spin splittings have had only one test against measurement (Sakano et al., arXiv:1205.3005)."}, "notes": ["The bands, and so the gap, were made self-consistent with spin–orbit coupling, with no atom moved.", "Coordinates of k are in the reciprocal axes of the conventional cell.", "The remaining notes are on the crystal's structure and ground state.", "In our tests on compounds of Rh, Ir, Pd, Pt or Au with oxygen or a halogen, the gap in r²SCAN+rVV10 was typically 30 to 50% narrower than HSE06's, which may itself be too wide.", "With spin–orbit coupling a gap in r²SCAN+rVV10 is usually too narrow, so it needn't be nearer the real one than the gap without."], "values": {"r²SCAN_gap_without_the_coupling_eV": 1.94, "r²SCAN_gap_with_the_coupling_eV": 1.72, "valence_top_at": "near k = (0, 0.92, 0)", "conduction_bottom_at": "zone-boundary point k = (0, 1, 0)", "valence_spin_splitting_meV": 9, "valence_spin_splitting_coefficient_α_eV_Å": 0.1, "conduction_spin_splitting_meV": 0, "conduction_spin_splitting_coefficient_α_eV_Å": "under 0.05"}, "structure": {"cell": {"a": 4.803, "b": 11.236, "c": 9.769}, "sites": [["Cs", "4d", 0, 0.2265, 0], ["Pt", "2b", 0.5, 0, 0.258], ["I", "2b", 0.5, 0, 0.5238], ["Cl", "2b", 0.5, 0, 0.0167], ["Cl", "4e", 0.5, 0.2059, 0.255]], "relaxed_in": "r²SCAN+rVV10", "starting_structure": "a calculated one, made by putting other elements into a structure from the Materials Project or the Crystallography Open Database and relaxing it with the learned potential PET-OMat"}, "ground_state": {"method": "r²SCAN+rVV10", "program": "dft", "energy_above_hull_meV_per_atom": 56, "magnetic_order": "none"}, "notes_on_the_results": {"notes": ["Without the coupling, the valence edge at the zone-boundary point k = (0, 1, 0) has three levels within 248 meV. With it, the second pair of levels there lies 381 meV lower than the first, and the third 747 meV lower. The closest fit to one threefold level has a split-off energy of 520 meV. That doesn't count as a value, since the fit misses one of the levels by 101 meV.", "Without the coupling, the conduction edge isn't a threefold level that lies clear of the other bands, so it gets no split-off energy.", "Spins at the valence edge: the band's two branches lie 9.3 meV apart. The edge lies 0.047 Å⁻¹ from the zone-boundary point k = (0, 1, 0), where time reversal makes them meet, and 1.7 meV higher than the band there. Near that point they part by 2αk, with a linear coefficient α of 0.10 eV Å along [0 1 0], 0.05 along [1 0 0], and next to nothing at right angles to both. The spins keep mostly to one axis, along [1 0 0]. Their component along it makes up 94% of their squared length, with each direction of k weighted by its splitting squared. But the spin–orbit field that splits the branches keeps less to one axis than the spins do, since they follow it more fully along some axes than along others. The field's share, which is the largest α² over the sum of α² along α's three principal axes, is 78%, and counts as the overall share. Rashba's pattern makes up 27% of the spins' squared length, with the same weights.", "Spins at the conduction edge: the band's two branches lie within 1 meV of each other. Near the zone-boundary point k = (0, 1, 0) they have no splitting that is linear in k, or one with a coefficient under 0.05 eV Å. The fit gives about 0.011, which is too small to be resolved here."]}, "run_times": {"this_property": ["r²SCAN single point, 2 runs (7 atoms): 9 s (32 k-points) and 17 s (144 k-points) on 4 vCPUs (Intel Xeon).", "r²SCAN single point with band energies, 2 runs (7 atoms, 32 k-points): 10 s (bands at 4 k-points) and 27 s (bands at 59 k-points) on 4 vCPUs (Intel Xeon).", "r²SCAN+SOC single point with band energies (7 atoms, 32 k-points, with a search for the band edges over many further k-points): 45 s on 16 vCPUs (Intel Xeon).", "Together these used 16 vCPU-minutes."]}}